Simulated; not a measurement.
{"formula": "ZnGa2Te4", "space_group": "I-4", "property": "electric field gradients and quadrupole couplings", "method": {"name": "r²SCAN+rVV10", "program": "dft", "known_error": "In our tests on 74 crystals, 83 quadrupole couplings of various elements lay typically 10% from the measured ones, and within 25% four times in five, though small ones can be far off."}, "notes": ["The gradients are for atoms at rest. Vzz is the tensor's principal value of largest size. A coupling is the size of eQVzz/h, for the isotope's tabulated quadrupole moment Q (Stone, IAEA, INDC(NDS)-0833, 2021). A site's number counts its element's sites in the structure's order.", "Spin–orbit coupling is left out, which can move the gradients at and beside Te. In our tests it moved some heavy elements' by next to nothing, and Bi's in Bi₂Se₃ by over half.", "The remaining notes are on the crystal's structure and ground state.", "The gap in r²SCAN+rVV10 is typically 20 to 30% too narrow, by our tests.", "With spin–orbit coupling a gap in r²SCAN+rVV10 is usually too narrow, so it needn't be nearer the real one than the gap without."], "caution": "The crystal's structure or ground state is in some doubt; see the notes after the results.", "values": {"sites": {"Zn": {"Vzz_1e21_V_per_m2": 0.104, "asymmetry": 0.0, "isotope": "67Zn", "quadrupole_coupling_size_MHz": 0.308, "highest_NQR_line_MHz": 0.092}, "Ga1": {"Vzz_1e21_V_per_m2": -0.109, "asymmetry": 0.0, "Vzz_axis": "along c", "isotope": "69Ga", "quadrupole_coupling_size_MHz": 0.449, "highest_NQR_line_MHz": 0.225}, "Ga2": {"Vzz_1e21_V_per_m2": 0.32, "asymmetry": 0.0, "Vzz_axis": "along c", "isotope": "69Ga", "quadrupole_coupling_size_MHz": 1.31, "highest_NQR_line_MHz": 0.654}, "Te": {"Vzz_1e21_V_per_m2": -29.8, "asymmetry": 0.55}}}, "structure": {"cell": {"a": 5.968, "c": 11.82}, "sites": [["Zn", "2a", 0, 0, 0], ["Ga", "2b", 0, 0, 0.5], ["Ga", "2c", 0, 0.5, 0.25], ["Te", "8g", 0.2326, 0.2647, 0.6335]], "relaxed_in": "r²SCAN+rVV10", "starting_structure": "a calculated one from the Materials Project"}, "ground_state": {"method": "r²SCAN+rVV10", "program": "dft", "energy_above_hull_meV_per_atom": 0, "magnetic_order": "none"}, "notes_on_the_results": {"notes": ["By Löwdin's projections, Ga1's p orbital along the axis of Vzz holds 0.63 electrons, and the two across it 0.64 each on average; Ga2's p orbital along the axis of Vzz holds 0.65 electrons, and the two across it 0.64 each on average. These counts move charge from anions to cations, so they compare only between sites with like neighbours, and to about 0.03 electron. So small an imbalance says little about the gradient.", "The remaining notes are on the crystal's structure and ground state.", "Only estimates put some other structures of this formula higher, so one may still be lower. They rest partly on a stored DFT result in the DFT code's r²SCAN, shifted by a fit to the scale of the DFT code's r²SCAN+rVV10, and partly on a structure that a learned potential relaxed, and DFT didn't."]}, "run_times": {"this_property": ["r²SCAN+rVV10 single point with electric field gradients (7 atoms, 200 k-points): 31 s on 4 vCPUs (Intel Xeon).", "r²SCAN+rVV10 single point (7 atoms, 200 k-points): 36 s on 4 vCPUs (Intel Xeon).", "Together these used 4.5 vCPU-minutes."]}}